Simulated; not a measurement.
{"formula": "V5Mo4Al", "space_group": "P4/mmm", "property": "electric field gradients and quadrupole couplings", "method": {"name": "r²SCAN", "program": "dft", "known_error": "In our tests on 74 crystals, none a known magnet or with a U, 83 quadrupole couplings lay typically 10% from the measured ones, but small ones can be far off, and in four salts with nearly degenerate d orbitals Fe's Mössbauer splittings were mostly 1.6 to 3 times too large."}, "notes": ["The gradients are for atoms at rest. Vzz is the tensor's principal value of largest size. A coupling is the size of eQVzz/h, for the isotope's tabulated quadrupole moment Q (Stone, IAEA, INDC(NDS)-0833, 2021). A site's number counts its element's sites in the structure's order.", "The gradients are those of the magnetic state, whose order, uneven filling of the orbitals or slight distortion can give a site a gradient or an asymmetry that the structure's symmetry forbids. Where it makes a site's atoms differ, the largest is given. An NQR line leaves out the hyperfine field of that order, which would split it."], "caution": "The crystal's structure or ground state is in some doubt; see the notes after the results.", "structure": {"cell": {"a": 3.094, "c": 15.016}, "sites": [["V", "1a", 0, 0, 0], ["V", "2g", 0, 0, 0.2008], ["V", "2g", 0, 0, 0.3965], ["Mo", "2h", 0.5, 0.5, 0.1014], ["Mo", "2h", 0.5, 0.5, 0.3047], ["Al", "1d", 0.5, 0.5, 0.5]], "relaxed_in": "r²SCAN", "starting_structure": "a calculated one from the Alexandria database"}, "values": {"sites": {"V1": {"Vzz_1e21_V_per_m2": -0.46, "asymmetry": 0.0, "isotope": "51V", "quadrupole_coupling_size_MHz": 0.58, "highest_NQR_line_MHz": 0.124}, "V2": {"Vzz_1e21_V_per_m2": -0.33, "asymmetry": 0.0, "isotope": "51V", "quadrupole_coupling_size_MHz": 0.412, "highest_NQR_line_MHz": 0.088}, "V3": {"Vzz_1e21_V_per_m2": -0.03}, "Mo1": {"Vzz_1e21_V_per_m2": -0.97, "asymmetry": 0.0, "isotope": "95Mo", "quadrupole_coupling_size_MHz": 0.516, "highest_NQR_line_MHz": 0.155}, "Mo2": {"Vzz_1e21_V_per_m2": 1.54, "asymmetry": 0.0, "isotope": "95Mo", "quadrupole_coupling_size_MHz": 0.821, "highest_NQR_line_MHz": 0.246}, "Al": {"Vzz_1e21_V_per_m2": -1.41, "asymmetry": 0.0, "Vzz_axis": "along c (towards a neighbouring Mo)", "isotope": "27Al", "quadrupole_coupling_size_MHz": 5.01, "highest_NQR_line_MHz": 1.5}}}, "ground_state": {"method": "r²SCAN", "program": "dft", "energy_above_hull_meV_per_atom": 33, "magnetic_order": "antiferromagnetic"}, "notes_on_the_results": {"notes": ["By Löwdin's projections, Al's p orbital along the axis of Vzz holds 0.94 electrons, and the two across it 0.84 each on average. These counts move charge from anions to cations, so they compare only between sites with like neighbours, and to about 0.03 electron. In our tests an imbalance of under 0.2 electron followed the gradient poorly.", "At V1, V2, V3, Mo1 and Mo2, a coarser mesh of k-points may change the gradient by up to a quarter, or by 0.04 × 10²¹ V/m² where it is small.", "At V3 the asymmetry comes out as 0.00, and 51V's coupling and highest NQR line as 0.038 and 0.008 MHz. Only Vzz is given as a value, and it shows only that the gradient is near zero, since in a metal so small a one may be mostly the k-mesh's noise.", "The remaining notes are on the crystal's structure and ground state.", "DFT often gives a metal weak moments that the real one lacks, so this one's may not be real."]}, "run_times": {"this_property": ["r²SCAN single point with electric field gradients, 2 runs (10 atoms, spin-polarised): 80 s (1,350 k-points) and 2.9 min (2,704 k-points) on 16 vCPUs (AMD EPYC).", "r²SCAN single point (10 atoms, 676 k-points, spin-polarised): 71 s on 16 vCPUs (AMD EPYC).", "Together these used 86 vCPU-minutes."]}}